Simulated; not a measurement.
{"formula": "Li4SrP2", "space_group": "R-3m", "property": "electronic permittivity and Born charges", "method": {"name": "HSE06 perturbation theory, with the ions held, on the structure from r²SCAN", "program": "dft", "known_error": "In our tests of HSE06 on 19 crystals without moments, the electronic permittivity was typically 2% from the measured one, and at worst 35% too low."}, "notes": ["The indices and the reflectance, at normal incidence, hold well below the gap and above the vibrations, and the polarisability is by Clausius and Mossotti's relation. A single permittivity is a mean over directions, and the single index and the reflectance follow from the mean electronic permittivity. The principal indices are listed lowest first, and the birefringence is their spread.", "Tensors have x along a and y in the plane of a and b, and a Born tensor is that of the atom at its site's listed position, with a row for each direction of the field. An element's sites are numbered in the structure's order.", "The structure's stability wasn't tested in HSE06.", "The remaining notes are on the crystal's structure and ground state.", "The gap in r²SCAN is typically 20 to 30% too narrow, by our tests."], "caution": "Some of these results are doubtful; see the notes after them.", "values": {"electronic_permittivity": 6.61, "refractive_index": 2.57, "principal_refractive_indices": [2.527, 2.527, 2.655], "birefringence": 0.128, "reflectance_below_the_gap": 0.193, "electronic_polarisability_Å3_per_formula_unit": 19.4, "electronic_permittivity_tensor": [[6.39, 0, 0], [0, 6.39, 0], [0, 0, 7.05]], "born_charges_e": [{"site": "Li1", "mean": 0.87, "tensor": [[0.82, 0, 0], [0, 0.82, 0], [0, 0, 0.97]]}, {"site": "Li2", "mean": 0.87, "tensor": [[0.99, 0, 0], [0, 0.99, 0], [0, 0, 0.64]]}, {"site": "Sr", "mean": 2.4, "tensor": [[2.2, 0, 0], [0, 2.2, 0], [0, 0, 2.78]]}, {"site": "P", "mean": -2.94, "tensor": [[-2.91, 0, 0], [0, -2.91, 0], [0, 0, -3.0]]}]}, "structure": {"cell": {"a": 4.284, "c": 23.526}, "sites": [["Li", "6c", 0, 0, 0.1377], ["Li", "6c", 0, 0, 0.4298], ["Sr", "3a", 0, 0, 0], ["P", "6c", 0, 0, 0.2458]], "relaxed_in": "r²SCAN", "starting_structure": "a calculated one from the Materials Project"}, "ground_state": {"method": "r²SCAN", "program": "dft", "energy_above_hull_meV_per_atom": 0, "magnetic_order": "none"}, "notes_on_the_results": {"notes": ["Where the gap without exact exchange is narrow or closed, as it is here, HSE06's electronic permittivity can be far off."]}, "run_times": {"this_property": ["HSE06 single point (7 atoms, 32 k-points): 7 s on 16 vCPUs (AMD EPYC).", "HSE06 DFPT permittivity and Born charges with their ground state (7 atoms, 32 k-points, 256-point k-mesh for the field's response in a reduced basis, 864-point k-mesh for the sum of the electric susceptibility, 3×3×3 k-mesh for the exact exchange in that response): 4.3 min on 32 vCPUs (AMD EPYC).", "Together these used 2.3 vCPU-hours."]}}